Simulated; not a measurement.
{"formula": "Hg2CdO2(SO4)", "space_group": "P-1", "property": "Seebeck coefficient against doping and temperature", "of": {"carriers": "holes"}, "method": {"name": "Boltzmann equation at a constant relaxation time, on HSE06's bands with spin–orbit coupling, as our own script fitted them to its levels and r²SCAN's", "program": "The DFT code and BoltzTraP2 26.3.1", "known_error": "In our only tests with gaps over 1 eV in r²SCAN, on three oxides and TiCoSb, whose gaps reach 2.2 eV, it fell short of all 14 measured coefficients, typically by a third."}, "notes": ["BoltzTraP2 interpolated the bands from 290 k-points that symmetry leaves distinct, and misses further points near the edges by about 1 meV.", "Each mass is that of one parabolic band with as many holes and the same conductivity or Seebeck coefficient.", "The values without an axis are for grains of all orientations side by side. In so low a symmetry the axes are the conductivity's principal ones, which are found anew at each doping and temperature.", "While one sign of carrier conducts, the coefficient depends on how the relaxation time changes with energy, and not on its length. The second set of values has scattering in proportion to the density of states, which in doped crystals missed measurements by more, nearly always falling short, and sometimes had the wrong sign.", "The highest power factor is sought among the dopings of 10¹⁷ to 10²¹ per cm³ that give the coefficient the carriers' own sign, and leave the Fermi level within 0.5 eV of the gap.", "Doping only moves the Fermi level in the static crystal's bands, which is crude at 10²¹ per cm³. Phonon drag and polarons are left out, and whether the crystal can be so doped or so heated isn't calculated.", "The remaining notes are on the crystal's structure and ground state.", "The gap of an oxide of Zn, Cd, In or tetravalent Sn in r²SCAN is often half the real one."], "structure": {"cell": {"a": 6.803, "b": 7.216, "c": 7.41, "alpha": 73.37, "beta": 66.46, "gamma": 63.3}, "sites": [["Hg", "2i", 0.1577, 0.3605, 0.2851], ["Hg", "2i", 0.3401, 0.6358, 0.7162], ["Cd", "2i", 0.3313, 0.1297, 0.7226], ["S", "2i", 0.2066, 0.8661, 0.195], ["O", "2i", 0.0352, 0.104, 0.6753], ["O", "2i", 0.1478, 0.4703, 0.7644], ["O", "2i", 0.2069, 0.0645, 0.0617], ["O", "2i", 0.3059, 0.691, 0.0806], ["O", "2i", 0.3439, 0.8203, 0.3274], ["O", "2i", 0.4508, 0.2015, 0.3636]], "relaxed_in": "r²SCAN", "starting_structure": "a measured one from the Crystallography Open Database"}, "values": {"net_doping_per_cm3": [1e+18, 1e+19, 1e+20, 1e+21], "seebeck_coefficient_microvolt_per_K": {"300 K": [594, 396, 206, 58], "600 K": [676, 478, 282, 98], "900 K": [718, 520, 322, 131]}, "seebeck_coefficient_with_scattering_by_density_of_states_microvolt_per_K": {"300 K": [541, 344, 160, 34], "600 K": [627, 429, 235, 59], "900 K": [672, 474, 276, 86]}, "seebeck_coefficient_by_axis_microvolt_per_K": {"best conducting": {"300 K": [593, 395, 206, 59], "600 K": [676, 478, 282, 99], "900 K": [717, 519, 322, 131]}, "second": {"300 K": [598, 400, 210, 65], "600 K": [683, 484, 288, 102], "900 K": [722, 523, 326, 129]}, "third": {"300 K": [589, 391, 199, 35], "600 K": [660, 462, 265, 83], "900 K": [709, 511, 314, 134]}}, "conductivity_over_relaxation_time_1e18_per_ohm_m_s": {"300 K": [0.013, 0.13, 1.3, 12], "600 K": [0.012, 0.12, 1.2, 10], "900 K": [0.0098, 0.098, 0.96, 7.9]}, "conductivity_over_relaxation_time_by_axis_1e18_per_ohm_m_s": {"best conducting": {"300 K": [0.019, 0.19, 1.8, 16], "600 K": [0.017, 0.17, 1.6, 14], "900 K": [0.014, 0.14, 1.3, 11]}, "second": {"300 K": [0.015, 0.15, 1.4, 14], "600 K": [0.014, 0.14, 1.4, 12], "900 K": [0.011, 0.11, 1.1, 9.4]}, "third": {"300 K": [0.007, 0.07, 0.69, 4.8], "600 K": [0.0057, 0.057, 0.56, 4.0], "900 K": [0.0044, 0.044, 0.42, 3.3]}}, "fermi_level_below_the_valence_band_top_eV": {"300 K": [-0.11, -0.05, 0.01, 0.15], "600 K": [-0.29, -0.17, -0.04, 0.13], "900 K": [-0.48, -0.3, -0.12, 0.1]}, "conductivity_mass_in_electron_masses": {"300 K": [2.1, 2.1, 2.1, 2.4], "600 K": [2.3, 2.3, 2.4, 2.8], "900 K": [2.9, 2.9, 2.9, 3.5]}, "seebeck_mass_in_electron_masses": {"300 K": [2.2, 2.2, 2.2, 2.0], "600 K": [2.1, 2.1, 2.0, 1.8], "900 K": [1.9, 1.9, 1.9, 1.7]}, "highest_power_factor_over_relaxation_time_1e10_W_per_m_K2_s": {"300 K": 6.4, "600 K": 13, "900 K": 15}, "doping_at_that_power_factor_per_cm3": {"300 K": 3e+20, "600 K": 4e+20, "900 K": 5e+20}, "seebeck_coefficient_at_that_power_factor_microvolt_per_K": {"300 K": 140, "600 K": 169, "900 K": 183}, "gap_of_these_bands_eV": 3.11}, "ground_state": {"method": "r²SCAN", "program": "dft", "energy_above_hull_meV_per_atom": 0, "magnetic_order": "none"}, "notes_on_the_results": {"notes": ["The bands are r²SCAN's, corrected by a fit to HSE06's own levels at 44 k-points. Near the edges the fit misses a point that is left out of it by about 4 meV, on average.", "The bands have a gap of 3.11 eV, against a gap of 1.93 eV in r²SCAN with spin–orbit coupling.", "Within 0.3 eV of their top, the valence bands have maxima at the zone-boundary point k = (0, 0, 0.5) (one valley). Here k is in the reciprocal axes of the conventional cell. Valleys with a barrier of under 15 meV between them count as one."]}, "run_times": {"this_property": ["r²SCAN+SOC single point with band energies, 7 runs (20 atoms, 36 k-points): from 29 s (bands at 9 k-points) to 2.0 min (bands at 76 k-points) on 16 vCPUs (Intel Xeon), summing to 7.1 min.", "Gaussian-process model of a hybrid's correction to the bands, 3 runs: 2 s each on 4 vCPUs (AMD EPYC), summing to 6 s.", "HSE06+SOC single point with band energies, 5 runs (20 atoms, 3×3×3 k-mesh, bands at 6 k-points, light settings): 3.0 to 3.1 min each on 32 vCPUs (Intel Xeon), summing to 15 min.", "BoltzTraP2, band interpolation and Boltzmann transport (20 atoms, 10 bands, 290 irreducible k-points): 9 s on 4 vCPUs (AMD EPYC).", "BoltzTraP2, band interpolation and search for valleys (20 atoms, 10 bands, 290 irreducible k-points): 3 s on 4 vCPUs (AMD EPYC).", "Together these used 10 vCPU-hours."]}}